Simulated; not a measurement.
{"formula": "ZnGeAsP", "space_group": "Cc", "property": "point defect", "of": {"defect": "Mn on Zn's site"}, "method": {"name": "r²SCAN supercell at one k-point, searched from several starting structures in PBEsol, corrected for its size, and set against HSE06's band edges", "program": "VASP 6.6.1, with our DFT code for the band edges and the permittivity, and pydefect 0.10.1 for the correction", "known_error": "Twenty-nine levels of Ti to Cu, nearly all in tetrahedral semiconductors, were 0.2 eV from measured ones on average, but both in gaps of over 3.5 eV were 0.8 too high; formation energies were 0.5 eV off for Schottky and Frenkel pairs, nearly all in halides, and a like calculation of neutral oxygen vacancies was 0.8 eV off."}, "notes": ["Charges from +3 to −3 were calculated, in a supercell of 48 atoms whose images lie 10.3 Å apart. There, at one mean-value k-point, away from Γ, VASP relaxed 40 defect structures with PBEsol, and then, with r²SCAN, the best at each charge that the defect held. A relaxation stops, often at its first step in the second functional, once it is predicted to gain under 4 meV more in the first or 8 meV in the second, and that gain is counted. One that runs out of steps may have up to 50 meV left. The size correction (after Kumagai and Oba) uses a static permittivity of 13.3 to 13.7 by axis.", "The remaining notes are on the crystal's structure and ground state.", "The gap in r²SCAN is typically 20 to 30% too narrow, by our tests."], "caution": "Some of these results are doubtful; see the notes after them.", "structure": {"cell": {"a": 7.87, "b": 7.863, "c": 6.72, "beta": 125.5}, "sites": [["Zn", "4a", 0, 0.1345, 0], ["Ge", "4a", 0.0136, 0.3798, 0.5001], ["As", "4a", 0.1341, 0.1245, 0.7501], ["P", "4a", 0.1317, 0.3781, 0.2505]], "relaxed_in": "r²SCAN", "starting_structure": "a calculated one from the Open Quantum Materials Database"}, "values": {"host_band_gap_eV": 1.61, "stable_charges": [0], "further_charges_may_be_stable": true, "transition_levels": [], "formation_energy_with_fermi_level_at_valence_band_top_eV": {"+1": 0.59, "0": 0.43, "-1": 2.04, "-2": 4.01}, "formation_energy_with_fermi_level_in_mid_gap_eV": 0.43, "growth_for_these_energies": {"favours_the_defect": "most", "chemical_potentials_from_elements_at_0_K_eV": {"Mn": -0.87, "Zn": -0.67}, "in_equilibrium_with": ["solid ZnGeAs₂ from the Materials Project", "solid ZnGeP₂ from the Materials Project", "solid GeAs from the Materials Project", "solid MnP from the Materials Project"]}, "unpaired_electrons": {"0": 5}}, "ground_state": {"method": "r²SCAN", "program": "our DFT code", "energy_above_hull_meV_per_atom": 3, "magnetic_order": "none"}, "notes_on_the_results": {"notes": ["Aligned by the mean electrostatic potential, HSE06's valence-band top lies 0.23 eV below r²SCAN's, and its conduction-band bottom 0.21 eV above r²SCAN's, whose gap is 1.17 eV with the supercell's settings. Unless it is said below, a deep level stays put while those edges move, so its depth changes by that edge's shift.", "The defect is neutral at every Fermi level, with no level in the gap. No positive state was found to be stable in the gap (though the crossing (+1/0) lies only 0.16 eV inside the valence band). No negative state was found to be stable in the gap (though the crossing (0/−1) lies only 0.01 eV inside the conduction band).", "At a charge of 0, with five unpaired electrons and 94% of the atoms' spin on one Mn, it has 2 P at 2.40 Å and 2 As at 2.50 Å, where Zn had 2 P at 2.36 Å and 2 As at 2.45 Å.", "These energies put the crystal 3 meV per atom above its competing phases of other formulas, which is within the functional's error, so it is taken as level with them, which narrows the chemical potentials' range or fixes them.", "Where Mn has a partly filled d or f shell, its levels are less sure, since r²SCAN misplaces such a shell. At a charge of +1 the defect misses being stable only because an empty level with a wide orbital is taken to move with the valence-band top. If that level is really the defect's own, the defect may turn positive in the gap after all.", "With the Fermi level at the valence-band top, the formation energy is 2.92 eV at a charge of +3, 1.92 eV at +2 and 6.35 eV at −3. By these runs those charges are never stable, and in a larger cell the defect may not keep them.", "Elemental Mn is taken as antiferromagnetic, body-centred cubic δ-Mn. That came out below α-Mn, the real form at room temperature, in the collinear magnetic orders that we calculated.", "At a charge of +1, where it isn't stable, the last carriers may be the band's own, which only so small a cell holds near the defect. Only the nearest neighbours are listed, so longer bonds may be left out."]}, "run_times": {"this_property": ["Our DFT code, r²SCAN single point (8 atoms, 60 k-points): 8 s on 4 vCPUs (AMD EPYC).", "Our DFT code, HSE06 single point with band energies (8 atoms, 100 k-points, bands at 3 k-points): 98 s on 16 vCPUs (AMD EPYC).", "Our DFT code, r²SCAN single point with band energies (8 atoms, 128 k-points, bands at 4 k-points): 13 s on 4 vCPUs (AMD EPYC).", "Our DFT code, r²SCAN DFPT Γ-point phonons, permittivity and Born charges with their ground state (8 atoms, 128 k-points, 432-point k-mesh for the density and further k-points of its own for the field's response): 1.7 min on 16 vCPUs (AMD EPYC).", "pydefect, finite-size charge corrections, 46 runs: 2 to 4 s each on 4 vCPUs, summing to 1.8 min.", "Its runs, timed or not, include those on the perfect crystal, and any on an element, but not those behind its hull of competing phases."]}}